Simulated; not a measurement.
{"formula": "CsMgTiF6", "space_group": "Imma", "property": "effective masses", "method": {"name": "r²SCAN+U without spin–orbit coupling or phonons, as the bare bands' conductivity masses, averaged over each edge's carriers at 300 K", "program": "The DFT code and BoltzTraP2 26.3.1"}, "notes": ["A carrier's mass is the harmonic mean over directions.", "The distance to the next band is the least at one k-point, among the states within 0.1 eV of the edge.", "A density-of-states mass is that of one band with both spins which would hold as many carriers.", "The moments are held in their order, which a real crystal may have lost at 300 K. Another order, even of nearly the same energy, can halve or double a heavy mass.", "Values are capped at 50 mₑ. A heavier mass is only rough, and the interpolation's noise can make it far too light.", "These masses can depend strongly on the U, and with the same U two codes differed by a quarter in one of our tests. Real carriers in such a crystal may hop as small polarons, which are left out.", "Coordinates of k are in the reciprocal axes of the conventional cell.", "The remaining notes are on the crystal's structure and ground state.", "In our tests on five chlorides and bromides, the gap in r²SCAN with a U was up to 1.5 eV too narrow. We have tested no fluoride, whose gap may be several eV too narrow.", "r²SCAN+U can choose the wrong magnetic order, or give one to a crystal that really has none.", "A U can give moments to a compound with one d electron that really has none, as it does the metal SrVO₃, and VO₂, whose ions really pair."], "caution": "Some of these results are doubtful; see the notes after them.", "structure": {"cell": {"a": 7.35, "b": 7.438, "c": 10.355}, "sites": [["Cs", "4e", 0, 0.25, 0.6085], ["Mg", "4c", 0.25, 0.25, 0.25], ["Ti", "4a", 0, 0, 0], ["F", "4e", 0, 0.25, 0.3101], ["F", "4e", 0, 0.25, 0.9231], ["F", "16j", 0.1962, 0.0589, 0.1201]], "relaxed_in": "r²SCAN+U (U = 1.4 eV on Ti)", "starting_structure": "a calculated one from the Alexandria database"}, "values": {"electron_mass_mₑ": 9.6, "electron_masses_by_direction_mₑ": {"along b": 3.3, "along c": "over 50", "along a": "over 50"}, "electron_density_of_states_mass_mₑ": 9.5, "effective_density_of_conduction_states_at_300_K_per_cm3": 7.4e+20, "conduction_bottom_at": "zone-boundary point k = (0, 0, 1)", "distance_to_the_next_conduction_band_of_its_spin_eV": 0.09, "distance_to_the_conduction_bottom_of_the_other_spin_eV": 0.63, "hole_mass_mₑ": 37, "hole_masses_by_direction_mₑ": {"along b": 13, "along c": "over 50", "along a": "over 50"}, "hole_density_of_states_mass_mₑ": 21, "effective_density_of_valence_states_at_300_K_per_cm3": 2.4e+21, "valence_top_at": "near k = (0, 0.67, 0)", "distance_to_the_next_valence_band_of_its_spin_eV": 0.0, "distance_to_the_valence_top_of_the_other_spin_eV": "over 3"}, "ground_state": {"method": "r²SCAN+U", "program": "dft", "energy_above_hull_meV_per_atom": 0, "magnetic_order": "ferromagnetic", "kind_of_order_is_decided_in_this_method": false}, "notes_on_the_results": {"notes": ["Electrons, whose edge lies at the zone-boundary point k = (0, 0, 1): 3.28 mₑ along b, 240 along c and 440 along a, with a harmonic mean of 9.65. Their density-of-states mass, that of one band with both spins which would hold as many carriers as all their valleys do, is 9.50 mₑ. At the edge's own wavevector, the next band of its spin lies 0.20 eV higher. Among the states within 0.1 eV of the edge, that vertical distance falls to about 0.09 eV. The other spin's edge lies about 0.63 eV higher.", "Holes, whose edge lies at a point near k = (0, 0.67, 0): 13.3 mₑ along b, 300 along c and 470 along a, with a harmonic mean of 37.2. Their density-of-states mass, that of one band with both spins which would hold as many carriers as all their valleys do, is 20.7 mₑ. At the edge's own wavevector, the next band of its spin lies 0.07 eV lower. Among the states within 0.1 eV of the edge, that vertical distance falls to zero. The other spin's edge lies about 3.87 eV lower.", "The remaining notes are on the crystal's structure and ground state.", "The magnetic order is undecided, since the lowest states are too close to rank with confidence."], "on_the_method": {"known_error": "We have no test on magnets or on bands as narrow as its electrons' and holes', whose masses depend strongly on the functional and the U, and whose real carriers often hop as small polarons."}}, "run_times": {"this_property": ["r²SCAN+U single point with band energies, 6 runs (18 atoms, 192 k-points, spin-polarised): from 15 s (bands at 1 k-point) to 57 s (bands at 320 k-points) on 16 vCPUs, summing to 3.3 min.", "BoltzTraP2, band interpolation and Boltzmann transport (18 atoms, 6 bands, 413 irreducible k-points): 6 s on 4 vCPUs (AMD EPYC).", "Together these used 54 vCPU-minutes."]}}